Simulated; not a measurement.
{"formula": "Co2Pt", "space_group": "Cmcm", "property": "relaxed structure and formation energy", "method": {"name": "r²SCAN", "program": "dft", "known_error": "On magnetic metals in our tests, it missed measured formation enthalpies by 0.08 eV per atom and volumes by 2% on average. Its competing phases and elements may have used one too. Put on one zero, their energies agreed within 0.13 meV per atom in nine of ten, but about one magnetic run in fifty ended in another state."}, "notes": ["A learned potential took the relaxation's first steps, and DFT finished it. No distortion of lower symmetry was looked for, except any that an order of spins or orbitals brings, so the crystal may be unstable against one.", "The values with spin–orbit coupling rest on a further run, with no atom moved and the spins started along c. All the others leave it out.", "The hull is built from a list of measured and predicted phases of these elements, in the same method. Most of those were relaxed by a learned potential and then loosely by DFT, which in a few left the potential's cell as it was.", "In our tests the cohesive energies of 22 transition metals missed by 0.4 eV per atom on average, and a compound carries its elements' errors in proportion.", "The states at the Fermi level are averaged over about 0.1 eV.", "The formation energy is relative to ferromagnetic fcc Co (lower in r²SCAN than its usual form) and fcc Pt.", "r²SCAN puts the magnetic metals Cr, Fe and Co too low in energy beside many of their compounds, so one that has been made can seem unstable, most of all where that element is among its competing phases. In our tests, the formation energies of CoSb, Co₂P, Zr₂Co, HfCo₂, FeGe, FeSi and Cr₃Si lay about 0.1 to 0.2 eV per atom above measured ones, but those of Pt's alloys with Cr or Fe (CrPt₃, FePt, FePt₃ and Fe₃Pt) lay about as far below.", "r²SCAN can give a metal moments that are too large, or that the real one lacks, and can choose the wrong order."], "values": {"formation_energy_eV_per_atom": -0.084, "energy_above_hull_meV_per_atom": 40, "cohesive_energy_eV_per_atom": 5.13, "band_gap_eV": 0.0, "states_at_fermi_level_per_eV_per_atom": 0.53, "unenhanced_sommerfeld_coefficient_mJ_per_K2_per_mol_of_atoms": 1.24, "density_g_per_cm3": 13.94, "volume_Å3_per_atom": 12.43, "magnetic_order": "ferromagnetic", "kind_of_order_is_decided_in_this_method": true, "net_moment_μB_per_formula_unit": 4.2, "formation_energy_with_spin_orbit_eV_per_atom": -0.078, "band_gap_with_spin_orbit_eV": 0.0, "states_at_fermi_level_with_spin_orbit_per_eV_per_atom": 0.58, "dimensions_of_bonding": 3, "is_polar": false, "nearest_neighbours_Å": {"Co–Co": 2.51, "Co–Pt": 2.58}, "neighbours": {"Co": "7 Co at 2.51 to 2.82 Å and 5 Pt at 2.58 to 2.71 Å [anticuboctahedron]", "Pt": "10 Co at 2.58 to 2.71 Å and 2 Pt at 2.66 Å [anticuboctahedron]"}, "lowest_mixture_of_other_formulas": [{"formula": "Co3Pt", "space_group": "P6_3/mmc", "share_of_atoms": 0.8, "formation_energy_eV_per_atom": -0.117, "structure_is_from": "the Materials Project"}, {"formula": "CoPt2", "space_group": "I4/mmm", "share_of_atoms": 0.2, "formation_energy_eV_per_atom": -0.152, "structure_is_from": "Alexandria"}], "energy_above_that_mixture_meV_per_atom": 40}, "structure": {"cell": {"a": 7.995, "b": 4.482, "c": 4.162}, "sites": [["Co", "8g", 0.1761, 0.1665, 0.25], ["Pt", "4c", 0, 0.6843, 0.25]], "relaxed_in": "r²SCAN", "before_relaxation": {"source": "a calculated one from the Alexandria database", "space_group": "Cmcm", "cell": {"a": 7.977, "b": 4.529, "c": 4.208}, "sites": [["Co", "8g", 0.1745, 0.1657, 0.25], ["Pt", "4c", 0, 0.6832, 0.25]]}}, "notes_on_the_results": {"notes": ["Another structure of this formula, one from Alexandria in space group Pnma, lies 1 meV per atom above the crystal, which counts as a tie, and has nearly the same volume."]}, "run_times": {"relaxation_and_ground_state": ["The learned potential PET-OMat, first guess at the structure, which DFT may not use (6 atoms): 10 s on 4 vCPUs (AMD EPYC).", "r²SCAN single point, 7 runs (6 atoms): from 8 s (120 k-points, spin-polarised) to 39 s (640 k-points, spin-polarised, light settings) on 4 vCPUs (AMD EPYC), summing to 2.6 min.", "r²SCAN single point, 9 runs (12 atoms, spin-polarised): from 9 s (320 k-points, light settings) to 29 s (576 k-points) on 16 vCPUs (AMD EPYC), summing to 2.6 min.", "r²SCAN relaxation, 6 runs (spin-polarised): from 10 s (6 atoms, 512 k-points, 6 steps) to 35 s (12 atoms, 576 k-points, 5 steps) on 16 vCPUs (AMD EPYC), summing to 2.3 min.", "r²SCAN single point (6 atoms, 640 k-points, spin-polarised, light settings): 40 s on 4 vCPUs (AMD EPYC).", "r²SCAN single point with band energies (6 atoms, 1,152 k-points, bands at 430 k-points, spin-polarised): 28 s on 16 vCPUs (AMD EPYC).", "r²SCAN single point with density of states (6 atoms, 256 k-points, 2,048-point k-mesh for the density of states, spin-polarised): 19 s on 16 vCPUs (AMD EPYC).", "r²SCAN+SOC single point with density of states (6 atoms, 256 k-points, 2,048-point k-mesh for the density of states): 73 s on 16 vCPUs (AMD EPYC).", "Together these used 2.1 vCPU-hours."]}}